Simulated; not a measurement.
{"formula": "V3Ge", "space_group": "Pm-3n", "property": "relaxed structure and ground state", "method": {"name": "r²SCAN", "program": "ABINIT 10.8.3", "in_general": "The crystal is relaxed with density functional theory in ABINIT, a plane-wave PAW code, using r²SCAN, a meta-GGA functional, with spin. DFT starts from a learned potential's guess (PET-MAD or PET-OMat) where that lies near the starting structure, and from the starting structure too where the guess goes far. A few collinear magnetic orders are tried wherever a moment survives, and the relaxation keeps the starting symmetry unless such an order lowers it. All this is at 0 K, for perfectly ordered crystals, without zero-point energy, spin–orbit coupling, a Hubbard U or long-range dispersion forces. ABINIT's PAW files are the JTH set, which was made with PBE.", "caveats": ["In our tests r²SCAN made most magnetic metals' net moments too large, a few by over half. A weak moment can be several times too large, and even a large one may not be real."]}, "notes": ["In our tests r²SCAN made most magnetic metals' net moments too large, a few by over half. A weak moment can be several times too large, and even a large one may not be real."], "caution": "Some of these results are doubtful; see the notes after them.", "structure": {"cell": {"a": 4.746}, "sites": [["V", "6c", 0.25, 0, 0.5], ["Ge", "2a", 0, 0, 0]], "relaxed_in": "r²SCAN", "starting_structure": "a measured one from the Crystallography Open Database", "before_relaxation": {"space_group": "Pm-3n", "cell": {"a": 4.775}, "sites": [["V", "6c", 0.25, 0, 0.5], ["Ge", "2a", 0, 0, 0]]}}, "values": {"volume_Å3_per_atom": 13.37, "density_g_per_cm3": 7.0, "formation_energy_eV_per_atom": -0.376, "band_gap_eV": 0.0, "magnetic_order": "ferromagnetic", "net_spin_moment_μB_per_formula_unit": 0.51, "largest_atomic_spin_moment_μB": 0.13}, "measured": ["Measured at an unlisted temperature: a = 4.775 Å (Soviet Physics - Solid State (New York) 20, 2090, 1978; COD 1538974). The relaxed volume is 1.8% smaller."], "notes_on_the_results": {"notes": ["Relaxed V₃Ge: space group Pm-3n, 8 atoms in the primitive cell, 13.37 Å³ per atom, 7.00 g/cm³", "Neighbours: V has 10 V (2 at 2.37 and 8 at 2.91 Å) and 4 Ge at 2.65 Å. Ge has 12 V at 2.65 Å [icosahedron].", "Formation energy: −0.376 eV per atom, from bcc V (space group Im-3m) and Ge (space group Fd-3m).", "Magnetism: undecided, since the lowest states are too close to rank with confidence. One has opposed spins and no net moment, and the results here are for another, which is ferromagnetic, with a net moment of 0.51 μB per formula unit (μ₀M = 0.111 T). The moments within atomic spheres, whose radii are about 0.4 of each atom's shortest bond and so grow with it, are V 0.13 μB. DFT often gives a metal weak moments that the real one lacks, so these may not be real.", "This is the lowest state found from ten collinear starts. On the structure relaxed from parallel spins, rougher runs with fewer k-points give the states these energies in meV per V, by the share of V–V pairs that are opposed: parallel, 0; all at 2.37 Å, +1.1; no moments, +2.3. With the full k-points, and relaxed only where that promised a gain, the best other state lies 0.9 meV per V higher.", "Band gap (r²SCAN): none, so it is a metal. The density of states at the Fermi level, averaged over about 0.1 eV, is 1.32 per eV per atom. Its spin polarisation is 33%, in favour of the minority spin."]}, "run_times": {"this_calculation": ["ABINIT, r²SCAN single point, 14 runs: from 81 s (8 atoms, 54 k-points, spin-polarised, light settings) to 32 min (16 atoms, 250 k-points, spin-polarised) on 16 vCPUs, summing to 2.4 h.", "The learned potential PET-OMat, finite-difference Hessian to precondition DFT's relaxation (8 atoms): 9 s on 4 vCPUs (AMD EPYC).", "ABINIT, r²SCAN relaxation (8 atoms, 256 k-points, spin-polarised, 2 steps): 3.8 min on 16 vCPUs (AMD EPYC).", "ABINIT, r²SCAN single point with band energies (8 atoms, 500 k-points, bands at 72 k-points, spin-polarised): 4.2 min on 16 vCPUs (Intel Xeon).", "Together these used 40 vCPU-hours."]}}